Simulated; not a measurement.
{"formula": "Cs2RbUSe4", "space_group": "P2/m", "property": "refractive index and optical absorption", "method": {"name": "r²SCAN+rVV10 by independent particles, moved to HSE06's gap, without excitons, local fields, phonons or spin–orbit coupling", "program": "dft", "known_error": "We have no test on magnets, and in our tests on 54 other crystals with direct gaps over 1.2 eV, it missed the refractive index measured below the gap by 3% on average."}, "notes": ["In a magnet one shift for all transitions is crude, and those within an ion's own shell, which colour many such crystals, are missing. With uranium, spin–orbit coupling could lower the edge by anything from almost nothing to about 1.2 eV, and no value from this spectrum is corrected for that. If p, d or f levels of uranium form a band edge, spin–orbit coupling mixes them, which can brighten a weak or forbidden transition, though not one that parity forbids, and can shrink the spread between polarisations. r²SCAN+rVV10 misplaces the f levels of uranium, so the transitions from or to them are unreliable.", "Spin–orbit coupling, which is left out, splits a partly filled f shell, and may change the gap and this spectrum markedly.", "The onsets share the error of HSE06's gap. We have no test on such magnets, and in our tests on four magnetic dioxides of actinides HSE06 missed the measured gap by 0.3 eV on average.", "The remaining notes are on the crystal's structure and ground state.", "A partly filled 5f shell has several states in r²SCAN, and a calculation can end in one that is up to 0.1 eV per atom above the lowest, with another gap and another ranking of the magnetic orders.", "The ground state's moments on uranium are the spins alone, without the orbital moments that spin–orbit coupling brings. The real moments on uranium, and their order, may be quite different, or they may vanish.", "r²SCAN puts the filled 5f levels of uranium too high and the empty ones too low, so the real gap may be much wider than r²SCAN's.", "With spin–orbit coupling a gap in r²SCAN+rVV10 is usually too narrow, so it needn't be nearer the real one than the gap without.", "r²SCAN+rVV10 can choose the wrong magnetic order, or give one to a crystal that really has none."], "caution": "Some of these results are doubtful; see the notes after them.", "values": {"refractive_index_at_long_wavelengths": 2.23, "electronic_permittivity": 4.96, "refractive_index_at_589_nm": 2.46, "refractive_index_at_589_nm_by_polarisation": {"at 50° from a": 2.25, "at 33° from c": 2.46, "along b": 2.64}, "birefringence_at_long_wavelengths": 0.247, "birefringence_at_589_nm": 0.39, "abbe_number": null, "onset_of_direct_absorption_at_1_per_μm_eV": 1.88, "onset_above_band_gap_eV": 0.24, "onset_of_direct_absorption_at_10_per_μm_eV": 2.5, "direct_absorption_at_589_nm_per_μm": 1.4, "efficiency_of_an_ideal_solar_cell_0.5_μm_thick_by_direct_absorption_percent": 19.9}, "structure": {"cell": {"a": 8.19, "b": 4.391, "c": 8.564, "beta": 107.5}, "sites": [["Cs", "1a", 0, 0, 0], ["Cs", "1e", 0.5, 0.5, 0], ["Rb", "1f", 0, 0.5, 0.5], ["U", "1g", 0.5, 0, 0.5], ["Se", "2m", 0.2965, 0, 0.6905], ["Se", "2n", 0.3093, 0.5, 0.3153]], "relaxed_in": "r²SCAN+rVV10", "starting_structure": "a calculated one from the Alexandria database"}, "ground_state": {"method": "r²SCAN+rVV10", "program": "dft", "energy_above_hull_meV_per_atom": 31, "magnetic_order": "antiferromagnetic"}, "notes_on_the_results": {"notes": ["Every transition is moved up by 0.81 eV, which makes the least direct gap 1.77 eV, as in HSE06. The band gap in HSE06 is 1.64 eV, and without phonons nothing is absorbed between the two.", "The transition across r²SCAN+rVV10's least direct gap is weak: its Kane energy 2|p|²/m is 0.01 eV, as a mean over polarisations. That is summed over the 2 transitions within about 0.03 eV of the lowest. The first transition at that point whose mean Kane energy is 1 eV or more lies 2.45 eV higher.", "Some polarisation reaches 1 per μm at 1.85 eV, and at 2.36 eV all of them do, a spread of 0.51 eV. The first polarisation lies at 34° from c and the last at 52° from a, 89° apart. In between, the strongest absorption falls back to 1.8 per μm, at 2.29 eV.", "Up to 9 eV, the mean ε₂, smoothed by 0.1 eV, has 5 peaks, of which the lowest in energy and the most prominent are 3.3 at 3.2 eV, 5.1 at 4.4 eV, 4.4 at 5.4 eV and 4.2 at 7.6 eV.", "Light of 589 nm lies above the direct gap, so the index there is the real part of a complex one, which we haven't tested and which can change fast with the wavelength. The mean index rises by 0.1580 from 656 to 486 nm, for an Abbe number of 9.2, which doesn't count, since the crystal absorbs at or near those wavelengths.", "Sunlight (AM1.5G) offers 24.4 mA/cm² above the band gap of 1.64 eV, of which a film 500 nm thick on a mirror, with no reflection at its front, absorbs 16.2 by direct transitions. With only the radiative loss of a perfect absorber with that gap, a film's efficiency would be 19.9%."]}, "run_times": {"this_property": ["HSE06 single point with band energies, 2 runs (16 atoms, 20 k-points, bands at 7 k-points, spin-polarised): 12 to 15 min each on 32 vCPUs (Intel Xeon).", "PBEsol+U single point, 2 runs (16 atoms, 6 k-points, spin-polarised): 10 to 31 s each on 4 vCPUs (AMD EPYC).", "PBEsol+U search for the lowest filling of the orbitals (16 atoms, 6 k-points, spin-polarised, light settings): 2.3 min on 4 vCPUs (AMD EPYC).", "r²SCAN+rVV10 single point with independent-particle optics, 2 runs (16 atoms, 72 k-points, spin-polarised): 96 s (1 k-point for the optics, 52 empty bands) and 35 min (124 empty bands, k·p interpolation between the k-points) on 16 vCPUs (Intel Xeon).", "Together these used 24 vCPU-hours."]}}